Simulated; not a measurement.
{"step": "H in the O vacancy → the vacancy + H on a nearby anion, in a cell of charge +1", "site": "a vacancy of O", "place": "0.6 Å into the amorphous ZrO₂ from interface 1, amorphous ZrO₂ under amorphous Al₂O₃", "stack": "amorphous ZrO₂ on amorphous Al₂O₃", "series": ["the reactions of one O vacancy (at O210, a vacancy of O) in a stack of amorphous ZrO₂ on amorphous Al₂O₃, by the reagent", "the step H in the O vacancy → the vacancy + H on a nearby anion, in a cell of charge +1, at the O vacancy of amorphous ZrO₂ in a stack of amorphous ZrO₂ on amorphous Al₂O₃, by its depth at interface 1, amorphous ZrO₂ under amorphous Al₂O₃"], "model": "The clean cell has 250 atoms and is 11.0 × 11.0 Å in the plane. It repeats 12 Å of amorphous ZrO₂ and 11 Å of amorphous Al₂O₃, with no vacuum. The periodic stack has 12 Å of amorphous ZrO₂ and 11 Å of amorphous Al₂O₃, with two abrupt interfaces and no hydrogen. Both glasses were melted and quenched together, with walls to keep their cations from mixing, on the learned potential NEP89, and then annealed on the learned potential PET-MAD, while a restraint kept the layers from polarising along the normal. This one was chosen from 8 that r²SCAN relaxed, by their energies, gaps, built-in fields and odd coordinations. It was made with Hf, of which Zr then replaced all. r²SCAN aged it by keeping whichever of 294 local disturbances lowered it, and relaxed its atoms and its period at a fixed area. The glass rearranged a little on that replacement, with atoms moving by up to 1.3 Å. It is one model of many possible local structures.", "method": "Plane-wave PAW DFT in our DFT code, with waves that fade out about a cutoff of 510 eV and end at 561, the one k-point (¼, ¼, ¼) and 0.01 eV of Gaussian smearing. A model of springs sketched routes for this step, with its possible partners and the sides from which they meet. A learned potential followed those, and proposed 4 routes. The meta-GGA r²SCAN took a single point at each one's top, and relaxed the ends of the lowest 3, with all atoms free in a fixed lattice. It ran a climbing-image nudged elastic band of five inner images on 1 of them. The screened hybrid HSE06 then relaxed that route's ends and band again. The values in the double range-separated hybrid HISS are single points on HSE06's structures. A charge's periodic images are removed by this study's own solution of Komsa and Pasquarello's model for layered dielectrics. A band edge is the bulk's in the same functional, lined up by the potential in its layer. Every functional's start, top and end were solved with a search for lower electronic states. This is one step at one site of one model, and another mechanism can be lower. The energies have no vibrations, tunnelling or temperature.", "known_errors": "Against 10 measured activation energies of H₂'s reaction with dangling bonds and of the H's loss, with zero-point terms, HSE06 was 0.35 eV off on average (16% of their size). That missed our marks, but beat predicting no change between like cases. The others' mean misses were: HISS 0.36 eV (17%), r²SCAN 0.39 eV (18%). At the Si and Ge of a channel, its barriers counted from H₂ in the gas were on average 0.33 eV too low (21%), and its energies to free an H atom 0.48 eV too high (18%). Some of the measured barriers count from H₂ dissolved in the oxide, which could move that first error by 0.1 eV (6%) either way. Those are all in Si, SiGe, SiC or SiO₂, and no other material's, passivant's or step's energy was checked. In 162 cases drawn at random, a wider search from another seed found a top over 0.1 eV lower in r²SCAN for 11, by up to 1.05 eV (65% of its barrier). In 124 cases, VASP's r²SCAN barrier on the same structures differed by 0.01 eV on average (0.9%).", "notes": ["The two paths differ in whether Zr17–H251 changes, so some of the functionals' spread may come from that."], "conventions": "The reaction energy is the end's less the start's. Each is this route's own local minimum, with the reactants or the products side by side, and their lowest form can lie well under it. Atoms keep their numbers in the clean stack, but for added ones and the site's own H, which follow those, and z runs across the layers. Each near atom is given in one periodic image, so a bond may cross the cell's edge. An IAO charge is an atom's charge in our DFT code's intrinsic atomic orbitals. This thin cell's gap is wider than the bulk's, so it can hold a carrier on atoms that it would leave in a thick layer.", "bonds_in_HSE06": {"broken": ["Zr2–H251", "Zr17–H251"], "formed": ["O50–H251"]}, "barrier_eV": {"HSE06": 2.47, "HISS": 2.61, "r²SCAN": 2.52}, "reverse_barrier_eV": {"HSE06": 0.47, "HISS": 0.5, "r²SCAN": 0.46}, "reaction_energy_eV": {"HSE06": 1.99, "HISS": 2.11, "r²SCAN": 2.06}, "agreement_of_the_functionals": {"spread_of_the_barrier": "0.14 eV, or 6% of HSE06's barrier", "all_give_the_reaction_energy_one_sign": true}, "paths": {"HSE06": {"distance_along_it_angstrom": [0.0, 0.75, 1.57, 2.42, 3.17, 4.06, 5.07], "uncorrected_energy_eV": [0.0, 0.21, 1.04, 2.33, 2.46, 2.18, 1.98], "lengths_angstrom": {"Zr2–H251": [2.05, 2.03, 1.98, 2.2, 2.45, 2.97, 3.63], "Zr17–H251": [2.12, 2.13, 2.12, 2.19, 2.45, 2.52, 2.43], "O50–H251": [2.33, 2.33, 1.94, 1.05, 0.97, 0.96, 0.97]}}, "r²SCAN": {"distance_along_it_angstrom": [0.0, 0.75, 1.61, 2.36, 3.18, 4.15, 5.08], "uncorrected_energy_eV": [0.0, 0.21, 1.07, 2.32, 2.51, 2.22, 2.05], "lengths_angstrom": {"Zr2–H251": [2.06, 2.03, 2.0, 2.17, 2.45, 3.04, 3.64], "Zr17–H251": [2.14, 2.15, 2.15, 2.18, 2.48, 2.53, 2.42], "O50–H251": [2.34, 2.34, 1.95, 1.1, 0.97, 0.96, 0.98]}}}, "hydrogen's_vibrations_in_r²SCAN": {"moving_atoms_with_all_others_held": ["H251"], "harmonic_modes_per_cm": {"start": [796, 1091, 1216], "top": [130, 889, 3364], "end": [698, 925, 3311]}, "note": "The top's unstable mode needs atoms that are held here, so it isn't among these, and the top's zero-point term keeps a mode too many.", "zero_point_energy_to_add_eV": {"barrier": {"H": 0.079, "D": 0.056}, "reverse_barrier": {"H": -0.034, "D": -0.024}, "reaction_energy": {"H": 0.113, "D": 0.08}}}, "rates": {"about": "Estimates as (kT/h) exp(−barrier/kT), with any zero-point term above, and with no entropy or tunnelling. They are for atoms that already lie as at that end, so the supply of a reactant isn't in them. A barrier under 0.15 eV has none, nor has a path with no top between its ends, or an end that is held or that lies over a dip. The isotope ratio is from the harmonic partition functions of the modes above. An error of 0.1 eV is a factor of 18 at 125 °C, and of 6 at 400 °C.", "forward at 125 °C": {"log10_per_second": {"HSE06": -19.3, "HISS": -21.1, "r²SCAN": -20.0}, "spread_in_decades": 1.8, "rate_over_that_with_D_for_every_moving_H": 0.4}, "forward at 400 °C": {"log10_per_second": {"HSE06": -5.9, "HISS": -7.0, "r²SCAN": -6.3}, "spread_in_decades": 1.1, "rate_over_that_with_D_for_every_moving_H": 0.6}, "reverse at 125 °C": {"log10_per_second": {"HSE06": 7.4, "HISS": 7.0, "r²SCAN": 7.5}, "spread_in_decades": 0.5, "rate_over_that_with_D_for_every_moving_H": 1.1}, "reverse at 400 °C": {"log10_per_second": {"HSE06": 9.9, "HISS": 9.7, "r²SCAN": 10.0}, "spread_in_decades": 0.3, "rate_over_that_with_D_for_every_moving_H": 1.0}}, "electrons_in_HSE06": {"gap of amorphous ZrO₂, eV": 5.06, "start": {"iao_charges": {"H251": -0.29, "Zr2": 1.56, "Zr17": 1.64, "Zr12": 1.6, "O50": -0.81}, "localised orbitals over the valence edge of amorphous ZrO₂": [{"eV": 4.89, "spin": "both", "filling": 0.0, "largest_shares": {"Zr2": 0.15, "Zr17": 0.15, "H251": 0.07, "Zr12": 0.07}}]}, "top": {"iao_charges": {"H251": 0.3, "Zr2": 1.27, "Zr17": 1.55, "Zr12": 1.41, "O50": -0.76}, "localised orbitals over the valence edge of amorphous ZrO₂": [{"eV": 3.0, "spin": "both", "filling": 1.0, "largest_shares": {"Zr2": 0.25, "Zr17": 0.14, "Zr12": 0.14, "H251": 0.11}}, {"eV": 4.96, "spin": "both", "filling": 0.0, "largest_shares": {"Zr2": 0.19, "Zr12": 0.1, "H251": 0.05, "Zr17": 0.04}}]}, "end": {"iao_charges": {"H251": 0.36, "Zr2": 1.27, "Zr17": 1.52, "Zr12": 1.44, "O50": -0.79}, "localised orbitals over the valence edge of amorphous ZrO₂": [{"eV": 3.02, "spin": "both", "filling": 1.0, "largest_shares": {"Zr2": 0.29, "Zr17": 0.2, "Zr12": 0.14, "O48": 0.05}}, {"eV": 5.0, "spin": "both", "filling": 0.0, "largest_shares": {"Zr2": 0.1, "Zr17": 0.09, "Zr23": 0.08, "Zr27": 0.07}}]}}, "ends_in_HSE06": {"start": [{"atom": "H251", "bonds_angstrom": {"Zr2": 2.052, "Zr17": 2.115}, "bond_angles_degrees": [112.1]}, {"atom": "Zr2", "bonds_angstrom": {"O48": 1.974, "H251": 2.052, "O226": 2.058, "O221": 2.124, "O247": 2.13, "O50": 2.202}}, {"atom": "Zr17", "bonds_angstrom": {"O197": 2.07, "O201": 2.095, "O50": 2.104, "H251": 2.115, "O85": 2.148, "O93": 2.315, "O81": 2.359}}, {"atom": "Zr12", "bonds_angstrom": {"O53": 2.046, "O104": 2.091, "O64": 2.119, "O54": 2.12, "O93": 2.138, "O48": 2.163}}, {"atom": "O50", "bonds_angstrom": {"Zr17": 2.104, "Zr15": 2.154, "Zr2": 2.202}, "bond_angles_degrees": [89.0, 106.8, 128.9]}], "end": [{"atom": "H251", "bonds_angstrom": {"O50": 0.974}}, {"atom": "Zr2", "bonds_angstrom": {"O48": 1.963, "O247": 2.065, "O226": 2.075, "O221": 2.117, "O50": 2.677}}, {"atom": "Zr17", "bonds_angstrom": {"O197": 2.049, "O201": 2.085, "O85": 2.222, "O50": 2.232, "O93": 2.285, "O81": 2.333}}, {"atom": "Zr12", "bonds_angstrom": {"O53": 2.088, "O104": 2.105, "O64": 2.129, "O93": 2.153, "O48": 2.166, "O54": 2.204}}, {"atom": "O50", "bonds_angstrom": {"H251": 0.974, "Zr15": 2.183, "Zr17": 2.232, "Zr2": 2.677}, "bond_angles_degrees": [80.4, 89.4, 95.5, 104.8, 131.5, 167.6]}]}, "near_atoms_in_HSE06_angstrom": {"start": {"H251": [0.88, 1.03, 1.82], "O50": [-0.36, -0.5, 0.57], "O104": [1.03, 0.78, -1.94], "O226": [1.34, -1.91, -0.4], "O93": [-0.47, 2.33, 0.08], "Zr17": [-1.24, 0.98, 1.79], "Zr2": [1.71, -0.77, 1.28], "Zr12": [1.6, 2.12, -0.44], "Zr40": [0.16, -1.07, -2.22], "Zr15": [-0.63, -2.64, 0.64], "O47": [-1.62, 0.13, -2.38], "O85": [-2.69, 0.73, 0.23], "Zr23": [-1.95, 1.88, -1.34], "O221": [0.48, -2.12, 2.37], "O48": [2.86, 0.59, 0.43], "O179": [-1.19, -2.46, -1.29], "O201": [-1.62, -0.53, 3.2], "O66": [-3.09, -1.91, 1.25], "Al123": [0.01, -1.42, 3.98], "O64": [3.03, 2.98, 0.85], "Zr29": [-4.29, -0.55, 0.08], "O100": [0.82, 0.2, 4.25], "O197": [-2.82, 2.12, 2.47], "O81": [-0.63, 2.46, 3.52], "O247": [3.43, -1.43, 2.34], "Al172": [0.83, 2.02, 4.6], "Al127": [-2.45, 2.69, 4.23]}, "top, those over 0.1 Å from the start": {"H251": [0.0, 0.0, 0.0], "O50": [-0.7, -0.55, 0.38], "O104": [1.01, 0.71, -1.87], "Zr2": [1.92, -0.87, 1.25], "Zr12": [1.6, 2.03, -0.33], "Zr40": [0.14, -1.11, -2.37], "Zr15": [-0.58, -2.69, 0.56], "O85": [-2.79, 0.82, 0.26], "O221": [0.46, -2.01, 2.29], "O48": [3.01, 0.54, 0.42], "O179": [-1.13, -2.55, -1.39], "O247": [3.52, -1.45, 2.39]}, "end, those over 0.1 Å from the start": {"H251": [-1.48, -0.44, -0.12], "O50": [-0.65, -0.6, 0.37], "Zr2": [1.87, -0.83, 1.24], "Zr12": [1.58, 2.02, -0.35], "Zr15": [-0.54, -2.77, 0.59], "O221": [0.46, -2.0, 2.28], "O48": [2.98, 0.55, 0.39]}}, "other_routes_in_r²SCAN": ["Its end relaxed to the start's bonds, or most of the way.", "Its end relaxed to the start's bonds, or most of the way."], "run_times": ["r²SCAN relaxation in our DFT code (250 atoms): 46 s on 16 vCPUs (AMD EPYC).", "r²SCAN single point with a search for lower states in our DFT code, 4 runs (250 atoms): 138 to 733 s each on 16 vCPUs (AMD EPYC, Intel Xeon).", "sketches of the reaction's routes from a model of springs: 4 s on 2 vCPUs (AMD EPYC).", "searches for saddles and their ends with a learned potential, and not DFT (250 atoms): 20 s on one shared H100.", "r²SCAN single point in our DFT code, 4 runs (250 atoms): 42 to 51 s each on 16 vCPUs (AMD EPYC).", "r²SCAN relaxation of a reaction's end in our DFT code, 6 runs (250 atoms): 114 to 214 s each on 16 vCPUs (AMD EPYC, Intel Xeon).", "r²SCAN elastic band in our DFT code (250 atoms): 620 s on 16 vCPUs (AMD EPYC).", "HSE06 relaxation in our DFT code (250 atoms): 357 s on 16 vCPUs (AMD EPYC).", "HSE06 single point with a search for lower states in our DFT code (250 atoms): 613 s on 32 vCPUs (AMD EPYC).", "HSE06 relaxation of a reaction's end in our DFT code (250 atoms): 16 s on one H100.", "HSE06 relaxation of a reaction's end in our DFT code (250 atoms): 18 s on one H200.", "HSE06 elastic band in our DFT code (250 atoms): 83 s on one H200.", "HSE06 single point with a search for lower states in our DFT code (250 atoms): 36 s on one H200.", "HSE06 single point with a search for lower states in our DFT code, 2 runs (250 atoms): 50 to 53 s each on one H100.", "HISS single point with a search for lower states in our DFT code, 2 runs (250 atoms): 58 to 86 s each on one H100.", "HISS single point with a search for lower states in our DFT code (250 atoms): 638 s on 32 vCPUs (AMD EPYC).", "HISS single point with a search for lower states in our DFT code (250 atoms): 74 s on one H200.", "r²SCAN displacements of hydrogen in our DFT code, 3 runs (250 atoms): 159 to 190 s each on 16 vCPUs (AMD EPYC)."]}